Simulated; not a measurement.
{"formula": "BaMgAgAs2", "space_group": "I-4m2", "property": "plasma frequency and Fermi velocity", "method": {"name": "r²SCAN", "program": "The DFT code and BoltzTraP2 26.3.1", "known_error": "In our tests on 28 metals, its plasma frequencies missed the measured ones by 13% in the median and were mostly too high, most of all in the magnets Fe and FeSn, at 1.7 and 2.6 times the measured."}, "notes": ["BoltzTraP2 interpolated the bands from 387 irreducible k-points. The sums over the Fermi surface are at 300 K, without spin–orbit coupling. The plasma frequency is Drude's, unscreened. All electrons are taken to have one mean free path λ, which isn't calculated. Correlations that make electrons heavier are left out."], "structure": {"cell": {"a": 4.362, "c": 12.857}, "sites": [["Ba", "2a", 0, 0, 0], ["Mg", "2c", 0, 0.5, 0.25], ["Ag", "2d", 0, 0.5, 0.75], ["As", "4e", 0, 0, 0.3728]], "relaxed_in": "r²SCAN", "starting_structure": "a calculated one from the Alexandria database"}, "values": {"plasma_frequency_eV": 3.11, "rms_fermi_velocity_1e5_m_per_s": 4.53, "resistivity_times_mean_free_path_1e-16_ohm_m2": 24.6, "lowest_plasma_frequency_eV": 2.79, "highest_plasma_frequency_eV": 3.66, "resistivity_times_mean_free_path_along_best_axis_1e-16_ohm_m2": 19.9, "resistivity_times_mean_free_path_along_worst_axis_1e-16_ohm_m2": 27.8}, "ground_state": {"method": "r²SCAN", "program": "dft", "energy_above_hull_meV_per_atom": 72, "magnetic_order": "none"}, "notes_on_the_results": {"notes": ["The plasma frequency is 2.79 eV in the ab plane and 3.66 along c, with a root mean square of 3.11. On their own k-mesh, these sums have 0.44 states per eV and atom at the Fermi level.", "The resistivity times λ is 27.8 × 10⁻¹⁶ Ω m² in the ab plane and 19.9 along c, with a harmonic mean of 24.6."]}, "run_times": {"this_property": ["r²SCAN single point with band energies, 4 runs (5 atoms, 400 k-points): from 16 s (bands at 65 k-points) to 36 s (bands at 320 k-points) on 4 vCPUs, summing to 1.7 min.", "r²SCAN single point with band energies (5 atoms, 400 k-points, bands at 387 k-points): 9 s on 16 vCPUs (AMD EPYC).", "BoltzTraP2, band interpolation and Boltzmann transport, 3 runs (5 atoms, 3 bands): from 5 s (65 irreducible k-points) to 6 s (161 irreducible k-points) on 4 vCPUs (AMD EPYC), summing to 16 s.", "Together these used 10 vCPU-minutes."]}}